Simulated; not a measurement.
{"formula": "MgMoO4", "space_group": "C2/m", "property": "large polarons", "method": {"name": "r²SCAN, by Fröhlich's model and Feynman's solution of it, from the band masses, the Born charges and the vibrations at Γ", "program": "dft", "known_error": "In our tests on six simple semiconductors and halides, the electrons' coupling lay within 20% of the value that follows from measurements in five (listed by Devreese, arXiv:cond-mat/0004497) and was half of it in CuCl (whose measured phonon we took from memory), and holes, edges of d or f bands and compounds of Pb, Bi or Po weren't tested."}, "notes": ["Masses are in electron masses, at the polar phonons' energy from each band edge, and α is the Fröhlich coupling. The model leaves out short-range forces, which can trap a carrier whatever its α.", "Here k is in the reciprocal vectors of the cell that is given.", "The remaining notes are on the crystal's structure and ground state.", "In a wide-gap oxide of Ti, V, Nb, Ta, Mo or W, the gap in r²SCAN is typically 0 to 15% below the measured edge of absorption, by our tests."], "structure": {"cell": {"a": 10.289, "b": 9.277, "c": 7.041, "beta": 107.12}, "sites": [["Mg", "4g", 0, 0.1792, 0], ["Mg", "4i", 0.2009, 0, 0.3578], ["Mo", "4h", 0, 0.2497, 0.5], ["Mo", "4i", 0.2698, 0, 0.905], ["O", "4i", 0.1407, 0, 0.0392], ["O", "4i", 0.1996, 0, 0.6453], ["O", "8j", 0.0417, 0.1527, 0.3037], ["O", "8j", 0.1343, 0.3441, 0.0282], ["O", "8j", 0.1419, 0.3555, 0.6084]], "relaxed_in": "r²SCAN", "starting_structure": "a measured one from the Crystallography Open Database"}, "values": {"electron_frohlich_coupling": 5.01, "electron_polaron_binding_meV": 380, "electron_polaron_mass_m_e": 20, "hole_frohlich_coupling": null, "hole_polaron_binding_meV": null, "hole_polaron_mass_m_e": null, "mean_longitudinal_polar_phonon_meV": 71}, "ground_state": {"method": "r²SCAN", "program": "dft", "energy_above_hull_meV_per_atom": 0, "magnetic_order": "none"}, "notes_on_the_results": {"notes": ["ε∞ is 3.17 and ε₀ is 7.08, and 1/ε∞ − 1/ε₀, as a mean over directions, is 0.175. The longitudinal polar modes that screen most lie between 43 and 126 meV.", "Electrons, at Γ: the conductivity mass is 4.8, and α uses ⟨√m⟩² = 4.0. Summed over the polar modes, α is 5.01, and with a mean phonon of 70 meV the length √(ħ/2mω) is 3.7 Å. The polaron is bound by 380 meV, and its mass is 20. So heavy a carrier, with so short a length, may really be a small polaron, which this model doesn't describe. Another valley at the zone-boundary point k = (1, 0, 0), 0.11 eV further from the gap, is left out.", "Holes, at the zone-boundary point k = (1, 0, 0): the conductivity mass is 5.0, and α uses ⟨√m⟩² = 3.9. Summed over the polar modes, α is 4.89, and with a mean phonon of 72 meV the length √(ħ/2mω) is 3.7 Å. The polaron is bound by 377 meV, and its mass is 29. With the band's anisotropy, the coupling adds to the polaron's mass, to first order, as α = 6.42 would in a round band. By direction and band, the masses run from about 1.6 to 19 or more, so one mass stands for them only roughly. The polaron's mass is unsure, since at so strong a coupling it rises steeply with any error in α, and the carrier may trap itself. Many carriers would lie further from the edge than the band was followed, so the conductivity mass and the polaron's mass are rough. None of these numbers for the holes counts as a value, since in r²SCAN another valley at a point near k = (0.35, 0, −0.33), or a flat stretch of the band, lies within 0.05 eV of their edge, and the model leaves that out.", "Each band within 0.12 eV of an edge is calculated out to 0.4 Å⁻¹ from it, and interpolated smoothly between the calculated directions. The conductivity mass is from the carriers' mean squared speed in those bands, by Boltzmann's weights. Their kT is set to two fifths of the phonons' energy, so that a parabolic band's current would be carried at that energy.", "For the coupling and the range of masses, a band is taken as a parabola in each direction, which understates α and the polaron's mass where it flattens further out. Where it doesn't reach the phonons' energy, the parabola is fitted where it comes nearest to that, and is rough. In the coupling, a split-off band counts by its Boltzmann factor at 300 K, or is left out if it's over 0.04 eV away and flat in some direction. A polaron's mass is the conductivity mass times the factor that Feynman's whole solution gives for the ellipsoid that best fits its band."]}, "run_times": {"this_property": ["r²SCAN DFPT Γ-point phonons, permittivity and Born charges with their ground state (24 atoms, 36 k-points): 16 min on 16 vCPUs (Intel Xeon).", "r²SCAN single point with band energies, 6 runs (24 atoms, 36 k-points): from 9 s (bands at 22 k-points) to 28 s (bands at 105 k-points) on 16 vCPUs, summing to 1.7 min.", "r²SCAN single point with band energies, 8 runs (24 atoms, 36 k-points): from 15 s (bands at 6 k-points) to 52 s (bands at 17 k-points) on 4 vCPUs (Intel Xeon), summing to 4.3 min.", "Together these used 5.0 vCPU-hours."]}}